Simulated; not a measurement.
{"material": "PdBi₂ on Ge(001)", "family": "metallic compounds on silicon and germanium", "design": {"semiconductor": "Ge", "face": "(001)", "contact": "PdBi2"}, "name": "PdBi₂ on Ge(001)", "semiconductor": "Ge", "semiconductor_face": "(001)", "contact": "PdBi2", "contact_structure": "relaxed from COD 9012855", "contact_space_group": "C2/m", "spin": "none, so any magnetic order is left out", "terminating_element": null, "segregated_element": null, "method": "Periodic cells of alternating semiconductor and contact, each with two interfaces and its own orientation of the contact, which takes the strain. The learned potential PET-MAD chose each cell's endings and arrangement. Our DFT code then relaxed all but the semiconductor's middle in r²SCAN (PAW, 480 eV). A barrier joins r²SCAN's Fermi level to the bulk's HSE06 band edges through the electrostatic potential in that middle, with spin–orbit coupling in the valence edge. It and the interface energy are means of the cell's two interfaces. The interface energy is against the bulk semiconductor and the strained contact, whose strain energy is the learned potential's, at the chemical potentials given, which are in the middle of any range that is left free, and against the pure element for any added atoms. That with no reservoir has each cell at the potentials that favour it least, of those that the two crystals allow. A relaxation has settled once its forces are under 0.12 eV/Å and the next step promises under 0.03 eV, or once they are under 0.35 eV/Å and two steps have gained under 0.03 eV.", "check_against_measurements": {"summary": "This method failed its comparison with measurements on such contacts. Against published barriers of 12 compound contacts on Si and Ge, half of them sputtered nitrides and most with one reading, it was 0.30 eV off (root mean square). The difference between two contacts was 0.36 eV off, which is worse than the 0.26 eV of predicting none, and had the right sign in only 7 of 18 pairs that differ by 0.2 eV or more. Three of the nitrides, including the worst miss, had an amorphous layer at the interface, which the calculation lacks, but it fails without them too. SiGe and interface energies are unchecked. So these values are this method's, and aren't known to be a real contact's.", "properties": {}}, "known_limit": "In the comparison with measurements, six of the seven contacts on Ge whose electron barriers were calculated under 0.35 eV measure 0.49 to 0.60 eV. So a low calculated electron barrier on Ge, or a high one for holes, is probably not a real contact's.", "notes": ["every interface is clean and at 0 K; the search lets the outer 3 to 4 Å of each crystal mix, which for a reactive metal can take up most or all of the contact, as that may be only 11 Å thick", "the search is short and can miss the lowest arrangement, and the barriers have no image lowering or band bending", "the k-mesh is shifted to leave out the zone's centre, so states at a band's very edge aren't sampled; a negative barrier means that the Fermi level lies in the band, and its size is rough", "VASP supplied the band edges' small steps from the k-mesh to the true extrema, and the spin–orbit shift"], "caution": "Some of these results are doubtful; see the notes after them.", "electron_barrier_eV": 0.62, "hole_barrier_eV": 0.04, "hse06_band_gap_eV": 0.65, "interface_energy_J_per_m2": 0.65, "interface_energy_with_no_reservoir_J_per_m2": 0.8, "values_are": "means over the cells", "cells_without_a_result": 0, "barrier_standard_error_eV": 0.07, "barrier_standard_error_is": "from the 0.14 eV by which such a contact's cells usually scatter", "chemical_potentials_against_the_elements_eV": {"Ge": 0.0, "Pd": -0.3, "Bi": -0.15}, "cells": [{"contact_face": "(100)", "contact_strains_percent": [-0.7, -1.1], "area_angstrom2": 96.6, "formula": "Bi32Ge101Pd26", "electron_barrier_eV": 0.62, "hole_barrier_eV": 0.03, "interface_energy_J_per_m2": 0.6, "rough_electron_barriers_at_the_semiconductors_upper_and_lower_faces_from_the_field_in_its_middle_eV": [0.55, 0.69], "k_mesh": [6, 2, 1], "largest_force_eV_per_angstrom": 0.058, "relaxation_settled": true, "thickest_mixed_layer_angstrom": 1.1, "contact_atoms": 58, "contact_atoms_over_3.6_angstrom_from_the_semiconductors": 30, "structure_from_the_learned_potential": {"lattice_angstrom": [[4.013, 4.013, 0.0], [-12.04, 12.04, 0.0], [-0.081, -2.039, 38.121]], "species": ["Bi", "Bi", "Bi", "Bi", "Bi", "Bi", "Pd", "Bi", "Bi", "Pd", "Pd", "Pd", "Pd", "Pd", "Pd", "Ge", "Pd", "Ge", "Ge", "Ge", "Ge", "Pd", "Ge", "Ge", "Ge", "Ge", "Ge", "Ge", "Ge", "Ge", "Ge", "Ge", "Ge", "Ge", "Ge", "Ge", "Ge", "Ge", "Ge", "Ge", "Ge", "Ge", "Ge", "Ge", "Ge", "Ge", "Ge", "Ge", "Ge", "Ge", "Ge", "Ge", "Ge", "Ge", "Ge", "Ge", "Ge", "Ge", "Ge", "Ge", "Ge", "Ge", "Ge", "Ge", "Ge", "Ge", "Ge", "Ge", "Ge", "Ge", "Ge", "Ge", "Ge", "Ge", "Ge", "Ge", "Ge", "Ge", "Ge", "Ge", "Ge", "Ge", "Ge", "Ge", "Ge", "Ge", "Ge", "Ge", "Ge", "Ge", "Ge", "Ge", "Ge", "Ge", "Ge", "Ge", "Ge", "Ge", "Ge", "Ge", "Ge", "Ge", "Ge", "Ge", "Ge", "Ge", "Ge", "Ge", "Ge", "Ge", "Ge", "Ge", "Ge", "Ge", "Ge", "Pd", "Ge", "Ge", "Pd", "Pd", "Pd", "Ge", "Pd", "Pd", "Pd", "Pd", "Bi", "Bi", "Bi", "Bi", "Bi", "Bi", "Bi", "Pd", "Bi", "Bi", "Bi", "Bi", "Bi", "Bi", "Bi", "Bi", "Bi", "Pd", "Pd", "Pd", "Pd", "Pd", "Pd", "Pd", "Pd", "Bi", "Bi", "Bi", "Bi", "Bi", "Bi", "Bi", "Bi"], "cartesian_positions_angstrom": [[-10.46, 10.7, -14.856], [-0.788, 8.576, -14.882], [-6.991, 7.354, -14.867], [2.491, 5.541, -14.711], [-1.157, 4.978, -14.031], [-9.872, 13.984, -13.921], [-8.493, 9.248, -13.661], [-6.595, 11.365, -13.528], [-4.131, 8.522, -13.476], [-3.114, 3.192, -13.054], [-7.981, 16.052, -12.866], [1.033, 4.15, -12.591], [-5.626, 6.182, -12.572], [-1.861, 7.268, -12.509], [-9.028, 11.786, -12.336], [-3.468, 5.375, -11.87], [-4.305, 10.971, -11.836], [0.119, 2.08, -11.438], [-8.094, 13.989, -11.41], [-8.086, 9.472, -11.277], [0.102, 5.864, -11.137], [-4.113, 8.27, -10.731], [-2.367, 10.169, -10.252], [-5.935, 10.056, -10.177], [-6.071, 14.067, -9.979], [-2.032, 6.024, -9.926], [-10.014, 14.06, -9.881], [-1.832, 2.06, -9.882], [-2.057, 8.158, -8.665], [-5.993, 8.047, -8.644], [-6.056, 12.003, -8.594], [-10.036, 12.031, -8.501], [2.071, 4.041, -8.48], [-1.975, 4.045, -8.453], [-4.016, 12.038, -7.182], [-4.016, 8.023, -7.149], [-0.045, 8.065, -7.146], [-8.02, 11.995, -7.106], [0.048, 4.055, -7.067], [-12.01, 12.032, -7.052], [-8.027, 9.997, -5.688], [-8.023, 14.014, -5.675], [-4.014, 6.036, -5.69], [-4.015, 10.038, -5.713], [0.009, 2.022, -5.668], [-0.005, 6.069, -5.678], [-2.007, 10.033, -4.257], [-6.02, 10.033, -4.257], [2.007, 6.02, -4.257], [-2.007, 6.02, -4.257], [-6.02, 14.047, -4.257], [2.007, 2.007, -4.257], [-6.02, 8.027, -2.838], [-6.02, 12.04, -2.838], [-2.007, 4.013, -2.838], [-2.007, 8.027, -2.838], [-10.033, 12.04, -2.838], [2.007, 4.013, -2.838], [0.0, 8.027, -1.419], [-4.013, 8.027, -1.419], [4.013, 4.013, -1.419], [0.0, 4.013, -1.419], [-4.013, 12.04, -1.419], [-8.027, 12.04, -1.419], [-4.013, 6.02, 0.0], [-4.013, 10.033, 0.0], [0.0, 2.007, 0.0], [0.0, 6.02, 0.0], [-8.027, 10.033, 0.0], [-8.027, 14.047, 0.0], [2.007, 6.02, 1.419], [-2.007, 6.02, 1.419], [-6.02, 14.047, 1.419], [2.007, 2.007, 1.419], [-2.007, 10.033, 1.419], [-6.02, 10.033, 1.419], [-2.007, 4.013, 2.838], [-2.007, 8.027, 2.838], [-10.033, 12.04, 2.838], [2.007, 4.013, 2.838], [-6.02, 8.027, 2.838], [-6.02, 12.04, 2.838], [4.013, 4.013, 4.257], [0.0, 4.013, 4.257], [-4.013, 12.04, 4.257], [-8.027, 12.04, 4.257], [0.0, 8.027, 4.257], [-4.013, 8.027, 4.257], [0.008, 2.006, 5.696], [0.01, 6.009, 5.673], [-8.047, 10.034, 5.701], [-8.035, 14.047, 5.701], [-3.994, 6.029, 5.667], [-4.049, 10.032, 5.67], [-6.032, 6.051, 7.031], [-1.983, 6.038, 7.095], [2.006, 5.963, 7.114], [-6.042, 9.985, 7.135], [-10.034, 14.046, 7.151], [-10.053, 10.065, 7.154], [-2.05, 3.991, 8.471], [-1.97, 8.105, 8.457], [-6.006, 12.021, 8.522], [-5.997, 7.951, 8.565], [2.048, 3.991, 8.624], [-10.071, 12.078, 8.639], [-0.053, 4.068, 9.9], [-8.002, 12.038, 9.971], [-4.024, 11.893, 9.973], [-3.91, 7.88, 9.945], [-4.009, 4.268, 9.967], [-0.015, 0.101, 10.192], [-0.789, 6.184, 11.042], [-7.989, 9.944, 11.293], [-4.197, 9.841, 11.409], [-3.327, 6.063, 11.484], [-7.664, 14.034, 11.6], [-0.792, 2.473, 11.692], [-9.383, 12.341, 12.235], [-1.96, 8.543, 12.271], [0.777, 4.589, 12.366], [-5.458, 6.9, 12.502], [-3.026, 3.38, 12.548], [-0.249, 0.298, 12.766], [-6.234, 9.257, 12.866], [-5.678, 13.742, 13.054], [1.686, 2.362, 13.74], [-1.56, 5.513, 13.762], [-7.314, 11.633, 14.016], [-3.756, 9.32, 14.337], [2.101, 5.763, 14.651], [-0.522, 8.554, 14.832], [-8.066, 8.478, 15.06], [-5.526, 7.192, 15.022], [-11.074, 11.158, 15.093], [-3.059, 7.042, 16.906], [-5.983, 10.109, 17.093], [-8.956, 13.0, 16.927], [0.033, 3.938, 16.859], [-6.358, 6.665, 17.88], [-9.421, 9.628, 18.019], [-0.373, 0.564, 17.919], [-3.376, 3.554, 17.851], [-4.244, 8.763, 18.882], [-7.31, 11.762, 18.932], [1.71, 2.676, 18.781], [-1.266, 5.643, 18.761], [-4.091, 5.906, 19.361], [-7.1, 8.895, 19.464], [-10.118, 11.931, 19.508], [-1.101, 2.86, 19.405], [-1.932, 7.957, 20.242], [-4.989, 11.023, 20.455], [-8.062, 14.066, 20.389], [0.982, 4.949, 20.323], [-5.337, 7.608, 21.314], [-8.415, 10.582, 21.377], [0.595, 1.611, 21.333], [-2.498, 4.518, 21.256]]}, "structure_relaxed_in_r2scan": {"lattice_angstrom": [[4.013, 4.013, 0.0], [-12.04, 12.04, 0.0], [-0.027, -2.036, 37.93]], "species": ["Bi", "Bi", "Bi", "Bi", "Bi", "Bi", "Pd", "Bi", "Bi", "Pd", "Pd", "Pd", "Pd", "Pd", "Pd", "Ge", "Pd", "Ge", "Ge", "Ge", "Ge", "Pd", "Ge", "Ge", "Ge", "Ge", "Ge", "Ge", "Ge", "Ge", "Ge", "Ge", "Ge", "Ge", "Ge", "Ge", "Ge", "Ge", "Ge", "Ge", "Ge", "Ge", "Ge", "Ge", "Ge", "Ge", "Ge", "Ge", "Ge", "Ge", "Ge", "Ge", "Ge", "Ge", "Ge", "Ge", "Ge", "Ge", "Ge", "Ge", "Ge", "Ge", "Ge", "Ge", "Ge", "Ge", "Ge", "Ge", "Ge", "Ge", "Ge", "Ge", "Ge", "Ge", "Ge", "Ge", "Ge", "Ge", "Ge", "Ge", "Ge", "Ge", "Ge", "Ge", "Ge", "Ge", "Ge", "Ge", "Ge", "Ge", "Ge", "Ge", "Ge", "Ge", "Ge", "Ge", "Ge", "Ge", "Ge", "Ge", "Ge", "Ge", "Ge", "Ge", "Ge", "Ge", "Ge", "Ge", "Ge", "Ge", "Ge", "Ge", "Ge", "Ge", "Ge", "Pd", "Ge", "Ge", "Pd", "Pd", "Pd", "Ge", "Pd", "Pd", "Pd", "Pd", "Bi", "Bi", "Bi", "Bi", "Bi", "Bi", "Bi", "Pd", "Bi", "Bi", "Bi", "Bi", "Bi", "Bi", "Bi", "Bi", "Bi", "Pd", "Pd", "Pd", "Pd", "Pd", "Pd", "Pd", "Pd", "Bi", "Bi", "Bi", "Bi", "Bi", "Bi", "Bi", "Bi"], "cartesian_positions_angstrom": [[-10.538, 10.692, -14.832], [-0.729, 8.644, -14.979], [-7.036, 7.335, -14.945], [2.442, 5.6, -14.658], [-1.233, 5.04, -13.95], [-9.879, 13.969, -13.857], [-8.531, 9.25, -13.61], [-6.557, 11.334, -13.572], [-4.21, 8.569, -13.482], [-3.182, 3.235, -13.001], [-8.024, 16.091, -12.85], [0.976, 4.165, -12.576], [-5.641, 6.165, -12.646], [-1.945, 7.36, -12.494], [-8.918, 11.82, -12.333], [-3.484, 5.431, -11.821], [-4.278, 11.003, -11.83], [0.143, 2.09, -11.384], [-8.048, 14.024, -11.379], [-8.076, 9.458, -11.19], [0.099, 5.872, -11.083], [-4.132, 8.38, -10.751], [-2.355, 10.187, -10.268], [-5.939, 10.1, -10.141], [-6.057, 14.05, -9.916], [-2.018, 5.97, -9.88], [-9.981, 14.054, -9.856], [-1.82, 2.026, -9.865], [-2.07, 8.144, -8.671], [-5.976, 8.032, -8.629], [-6.045, 11.992, -8.54], [-10.026, 12.032, -8.478], [2.072, 4.016, -8.451], [-1.987, 3.996, -8.417], [-4.0, 12.043, -7.161], [-4.008, 8.013, -7.129], [-0.062, 8.047, -7.133], [-8.018, 11.995, -7.079], [0.041, 4.037, -7.054], [-12.003, 12.031, -7.037], [-8.024, 10.0, -5.675], [-8.021, 14.02, -5.666], [-4.014, 6.027, -5.684], [-4.01, 10.032, -5.71], [0.01, 2.011, -5.658], [-0.012, 6.052, -5.675], [-2.007, 10.033, -4.257], [-6.02, 10.033, -4.257], [2.007, 6.02, -4.257], [-2.007, 6.02, -4.257], [-6.02, 14.047, -4.257], [2.007, 2.007, -4.257], [-6.02, 8.027, -2.838], [-6.02, 12.04, -2.838], [-2.007, 4.013, -2.838], [-2.007, 8.027, -2.838], [-10.033, 12.04, -2.838], [2.007, 4.013, -2.838], [0.0, 8.027, -1.419], [-4.013, 8.027, -1.419], [4.013, 4.013, -1.419], [0.0, 4.013, -1.419], [-4.013, 12.04, -1.419], [-8.027, 12.04, -1.419], [-4.013, 6.02, 0.0], [-4.013, 10.033, 0.0], [0.0, 2.007, 0.0], [0.0, 6.02, 0.0], [-8.027, 10.033, 0.0], [-8.027, 14.047, 0.0], [2.007, 6.02, 1.419], [-2.007, 6.02, 1.419], [-6.02, 14.047, 1.419], [2.007, 2.007, 1.419], [-2.007, 10.033, 1.419], [-6.02, 10.033, 1.419], [-2.007, 4.013, 2.838], [-2.007, 8.027, 2.838], [-10.033, 12.04, 2.838], [2.007, 4.013, 2.838], [-6.02, 8.027, 2.838], [-6.02, 12.04, 2.838], [4.013, 4.013, 4.257], [0.0, 4.013, 4.257], [-4.013, 12.04, 4.257], [-8.027, 12.04, 4.257], [0.0, 8.027, 4.257], [-4.013, 8.027, 4.257], [0.018, 2.004, 5.696], [0.012, 6.009, 5.67], [-8.043, 10.031, 5.695], [-8.032, 14.042, 5.7], [-3.996, 6.028, 5.664], [-4.048, 10.031, 5.667], [-6.033, 6.029, 7.024], [-1.983, 6.034, 7.086], [2.014, 5.958, 7.099], [-6.043, 9.97, 7.127], [-10.024, 14.046, 7.154], [-10.046, 10.051, 7.145], [-2.024, 3.98, 8.441], [-1.946, 8.088, 8.467], [-6.011, 12.005, 8.501], [-5.984, 7.932, 8.557], [2.058, 3.997, 8.633], [-10.07, 12.063, 8.631], [-0.054, 4.002, 9.884], [-8.001, 12.028, 9.961], [-4.024, 11.871, 9.954], [-3.905, 7.881, 9.931], [-3.957, 4.26, 9.935], [0.006, 0.121, 10.214], [-0.781, 6.176, 10.983], [-8.003, 9.921, 11.245], [-4.251, 9.818, 11.419], [-3.346, 6.056, 11.473], [-7.629, 14.022, 11.598], [-0.776, 2.614, 11.84], [-9.407, 12.355, 12.208], [-1.945, 8.509, 12.312], [0.805, 4.668, 12.399], [-5.441, 6.92, 12.483], [-3.054, 3.437, 12.578], [-0.252, 0.364, 12.737], [-6.289, 9.246, 12.862], [-5.625, 13.728, 13.054], [1.764, 2.41, 13.7], [-1.572, 5.683, 13.702], [-7.328, 11.644, 13.96], [-3.74, 9.372, 14.281], [2.128, 5.82, 14.779], [-0.496, 8.631, 14.86], [-8.147, 8.494, 15.141], [-5.57, 7.287, 15.017], [-11.059, 11.178, 15.086], [-3.027, 6.988, 16.742], [-6.066, 10.172, 16.965], [-8.947, 13.038, 16.861], [0.107, 3.956, 16.694], [-6.381, 6.704, 17.845], [-9.464, 9.621, 18.056], [-0.386, 0.576, 17.86], [-3.343, 3.504, 17.804], [-4.272, 8.766, 18.662], [-7.369, 11.74, 18.882], [1.657, 2.653, 18.673], [-1.247, 5.602, 18.61], [-4.048, 5.952, 19.266], [-7.068, 8.909, 19.507], [-10.17, 11.929, 19.531], [-1.114, 2.871, 19.444], [-1.901, 7.957, 20.084], [-5.004, 11.016, 20.374], [-8.133, 14.072, 20.313], [0.982, 4.943, 20.233], [-5.291, 7.561, 21.299], [-8.434, 10.582, 21.38], [0.574, 1.62, 21.363], [-2.537, 4.578, 21.206]]}}, {"contact_face": "(100)", "contact_strains_percent": [5.3, -6.7], "area_angstrom2": 96.6, "formula": "Bi32Ge92Pd25", "electron_barrier_eV": 0.47, "hole_barrier_eV": 0.18, "interface_energy_J_per_m2": 0.54, "rough_electron_barriers_at_the_semiconductors_upper_and_lower_faces_from_the_field_in_its_middle_eV": [0.6, 0.35], "depth_of_the_deepest_atom_whose_bonding_differs_from_the_bulks_angstrom": 4.3, "k_mesh": [4, 2, 1], "largest_force_eV_per_angstrom": 0.079, "relaxation_settled": true, "thickest_mixed_layer_angstrom": 0.4, "contact_atoms": 57, "contact_atoms_over_3.6_angstrom_from_the_semiconductors": 27, "structure_from_the_learned_potential": {"lattice_angstrom": [[8.027, 0.0, 0.0], [0.0, 12.04, 0.0], [2.005, -6.114, 36.022]], "species": ["Bi", "Bi", "Bi", "Bi", "Bi", "Bi", "Bi", "Bi", "Pd", "Pd", "Pd", "Pd", "Pd", "Pd", "Pd", "Ge", "Ge", "Pd", "Pd", "Ge", "Ge", "Ge", "Ge", "Ge", "Ge", "Ge", "Ge", "Ge", "Ge", "Ge", "Ge", "Ge", "Ge", "Ge", "Ge", "Ge", "Ge", "Ge", "Ge", "Ge", "Ge", "Ge", "Ge", "Ge", "Ge", "Ge", "Ge", "Ge", "Ge", "Ge", "Ge", "Ge", "Ge", "Ge", "Ge", "Ge", "Ge", "Ge", "Ge", "Ge", "Ge", "Ge", "Ge", "Ge", "Ge", "Ge", "Ge", "Ge", "Ge", "Ge", "Ge", "Ge", "Ge", "Ge", "Ge", "Ge", "Ge", "Ge", "Ge", "Ge", "Ge", "Ge", "Ge", "Ge", "Ge", "Ge", "Ge", "Ge", "Ge", "Ge", "Ge", "Ge", "Ge", "Ge", "Ge", "Ge", "Ge", "Ge", "Ge", "Ge", "Ge", "Ge", "Ge", "Ge", "Ge", "Ge", "Ge", "Ge", "Ge", "Pd", "Pd", "Pd", "Pd", "Pd", "Pd", "Pd", "Pd", "Bi", "Bi", "Bi", "Bi", "Bi", "Bi", "Bi", "Bi", "Bi", "Bi", "Bi", "Bi", "Bi", "Bi", "Bi", "Bi", "Pd", "Pd", "Pd", "Pd", "Pd", "Pd", "Pd", "Pd", "Bi", "Bi", "Bi", "Bi", "Bi", "Bi", "Bi", "Bi"], "cartesian_positions_angstrom": [[8.044, 0.439, -13.141], [4.03, 0.304, -13.094], [8.034, 5.97, -12.906], [4.019, 5.945, -12.445], [1.997, 8.586, -12.382], [6.062, 8.582, -12.37], [6.13, 3.322, -11.87], [1.912, 3.328, -11.865], [8.054, 10.447, -11.328], [4.02, 10.265, -11.166], [2.06, 0.395, -11.006], [6.008, 0.382, -11.007], [6.26, 6.095, -10.72], [1.777, 6.11, -10.716], [4.024, 4.116, -10.113], [4.036, 1.609, -10.07], [8.043, 1.445, -9.997], [8.034, 3.894, -9.842], [8.006, 8.225, -9.794], [6.022, 9.833, -9.767], [2.026, 9.795, -9.758], [2.035, 4.823, -8.557], [6.002, 4.819, -8.547], [1.994, 11.929, -8.525], [6.028, 11.949, -8.514], [2.022, 7.445, -8.445], [6.01, 7.422, -8.441], [4.018, 4.122, -7.202], [8.035, 4.07, -7.204], [4.018, 8.0, -7.122], [8.031, 7.937, -7.069], [4.008, 0.043, -7.112], [8.028, -0.009, -7.077], [4.012, 2.076, -5.738], [4.015, 6.048, -5.641], [4.014, 10.049, -5.708], [0.002, 2.046, -5.73], [0.002, 5.976, -5.633], [-0.0, 9.996, -5.688], [6.02, 10.033, -4.257], [6.02, 2.007, -4.257], [6.02, 6.02, -4.257], [2.007, 10.033, -4.257], [2.007, 2.007, -4.257], [2.007, 6.02, -4.257], [6.02, 12.04, -2.838], [6.02, 4.013, -2.838], [6.02, 8.027, -2.838], [2.007, 12.04, -2.838], [2.007, 4.013, -2.838], [2.007, 8.027, -2.838], [0.0, 8.027, -1.419], [0.0, 0.0, -1.419], [0.0, 4.013, -1.419], [4.013, 8.027, -1.419], [4.013, 0.0, -1.419], [4.013, 4.013, -1.419], [0.0, 10.033, 0.0], [0.0, 2.007, 0.0], [0.0, 6.02, 0.0], [4.013, 10.033, 0.0], [4.013, 2.007, 0.0], [4.013, 6.02, 0.0], [2.007, 6.02, 1.419], [2.007, 10.033, 1.419], [2.007, 2.007, 1.419], [6.02, 6.02, 1.419], [6.02, 10.033, 1.419], [6.02, 2.007, 1.419], [2.007, 8.027, 2.838], [2.007, 12.04, 2.838], [2.007, 4.013, 2.838], [6.02, 8.027, 2.838], [6.02, 12.04, 2.838], [6.02, 4.013, 2.838], [4.013, 4.013, 4.257], [4.013, 8.027, 4.257], [4.013, 0.0, 4.257], [8.027, 4.013, 4.257], [8.027, 8.027, 4.257], [8.027, 0.0, 4.257], [4.006, 6.023, 5.68], [4.007, 10.034, 5.67], [4.007, 2.001, 5.703], [8.025, 6.023, 5.68], [8.024, 10.034, 5.67], [8.025, 2.001, 5.703], [2.001, 10.04, 7.088], [2.001, 6.018, 7.114], [6.015, 6.026, 7.103], [6.014, 10.046, 7.085], [6.015, 1.959, 7.148], [2.002, 2.003, 7.154], [1.999, 8.036, 8.518], [6.015, 4.012, 8.508], [2.001, 4.037, 8.577], [6.013, 8.051, 8.517], [2.001, 12.009, 8.552], [6.013, 11.98, 8.604], [4.042, 4.014, 9.959], [7.985, 4.014, 9.959], [4.002, 8.29, 9.971], [-0.008, 8.292, 9.972], [0.021, 11.762, 10.024], [3.977, 11.761, 10.025], [4.041, 6.192, 11.392], [7.984, 6.192, 11.391], [3.985, 1.855, 11.295], [0.013, 1.855, 11.296], [6.011, 7.854, 12.025], [3.753, 9.98, 11.698], [0.242, 9.983, 11.699], [2.0, 7.594, 12.114], [7.689, 4.022, 12.595], [4.329, 4.022, 12.596], [1.998, 2.255, 12.768], [6.01, 1.744, 12.792], [6.009, 10.995, 12.998], [1.999, 11.496, 13.238], [1.995, 5.2, 13.623], [6.008, 5.789, 13.888], [0.11, 8.531, 14.09], [3.882, 8.531, 14.095], [7.964, 2.128, 14.76], [4.058, 2.131, 14.763], [3.995, 4.832, 16.685], [4.018, 10.969, 16.463], [8.044, 4.835, 16.682], [8.016, 10.969, 16.46], [2.008, 1.926, 17.556], [2.005, 7.917, 17.305], [6.021, 1.947, 17.583], [6.016, 7.88, 17.33], [2.006, 5.33, 18.608], [2.001, 11.288, 18.45], [6.019, 5.278, 18.608], [6.017, 11.303, 18.482], [3.998, 3.221, 19.028], [4.026, 9.236, 18.733], [8.042, 3.224, 19.026], [8.004, 9.234, 18.73], [4.032, 6.667, 19.992], [3.994, 0.484, 20.026], [8.005, 6.665, 19.993], [8.035, 0.49, 20.029], [2.006, 3.688, 20.958], [1.998, 9.547, 20.684], [6.018, 3.599, 20.953], [6.015, 9.635, 20.76]]}, "structure_relaxed_in_r2scan": {"lattice_angstrom": [[8.027, 0.0, 0.0], [0.0, 12.04, 0.0], [1.992, -6.076, 35.899]], "species": ["Bi", "Bi", "Bi", "Bi", "Bi", "Bi", "Bi", "Bi", "Pd", "Pd", "Pd", "Pd", "Pd", "Pd", "Pd", "Ge", "Ge", "Pd", "Pd", "Ge", "Ge", "Ge", "Ge", "Ge", "Ge", "Ge", "Ge", "Ge", "Ge", "Ge", "Ge", "Ge", "Ge", "Ge", "Ge", "Ge", "Ge", "Ge", "Ge", "Ge", "Ge", "Ge", "Ge", "Ge", "Ge", "Ge", "Ge", "Ge", "Ge", "Ge", "Ge", "Ge", "Ge", "Ge", "Ge", "Ge", "Ge", "Ge", "Ge", "Ge", "Ge", "Ge", "Ge", "Ge", "Ge", "Ge", "Ge", "Ge", "Ge", "Ge", "Ge", "Ge", "Ge", "Ge", "Ge", "Ge", "Ge", "Ge", "Ge", "Ge", "Ge", "Ge", "Ge", "Ge", "Ge", "Ge", "Ge", "Ge", "Ge", "Ge", "Ge", "Ge", "Ge", "Ge", "Ge", "Ge", "Ge", "Ge", "Ge", "Ge", "Ge", "Ge", "Ge", "Ge", "Ge", "Ge", "Ge", "Ge", "Ge", "Pd", "Pd", "Pd", "Pd", "Pd", "Pd", "Pd", "Pd", "Bi", "Bi", "Bi", "Bi", "Bi", "Bi", "Bi", "Bi", "Bi", "Bi", "Bi", "Bi", "Bi", "Bi", "Bi", "Bi", "Pd", "Pd", "Pd", "Pd", "Pd", "Pd", "Pd", "Pd", "Bi", "Bi", "Bi", "Bi", "Bi", "Bi", "Bi", "Bi"], "cartesian_positions_angstrom": [[8.035, 0.436, -13.137], [4.03, 0.352, -13.091], [8.039, 5.96, -12.881], [4.016, 5.948, -12.479], [2.016, 8.606, -12.38], [6.03, 8.59, -12.363], [6.108, 3.32, -11.809], [1.926, 3.318, -11.801], [8.052, 10.486, -11.245], [4.02, 10.309, -11.131], [2.061, 0.37, -11.024], [6.002, 0.358, -11.019], [6.218, 6.147, -10.713], [1.815, 6.169, -10.704], [4.018, 4.122, -10.06], [4.032, 1.632, -10.13], [8.041, 1.455, -10.047], [8.03, 3.893, -9.769], [8.005, 8.207, -9.765], [6.037, 9.817, -9.774], [2.014, 9.779, -9.764], [2.041, 4.85, -8.542], [5.992, 4.844, -8.531], [1.988, 11.906, -8.542], [6.031, 11.925, -8.527], [2.029, 7.429, -8.445], [6.002, 7.403, -8.441], [4.014, 4.101, -7.192], [8.031, 4.071, -7.188], [4.018, 7.992, -7.115], [8.028, 7.967, -7.066], [4.006, 0.033, -7.123], [8.028, -0.002, -7.08], [4.012, 2.06, -5.735], [4.014, 6.033, -5.638], [4.013, 10.039, -5.712], [0.002, 2.041, -5.72], [0.001, 5.994, -5.64], [-0.0, 10.008, -5.683], [6.02, 10.033, -4.257], [6.02, 2.007, -4.257], [6.02, 6.02, -4.257], [2.007, 10.033, -4.257], [2.007, 2.007, -4.257], [2.007, 6.02, -4.257], [6.02, 12.04, -2.838], [6.02, 4.013, -2.838], [6.02, 8.027, -2.838], [2.007, 12.04, -2.838], [2.007, 4.013, -2.838], [2.007, 8.027, -2.838], [0.0, 8.027, -1.419], [0.0, 0.0, -1.419], [0.0, 4.013, -1.419], [4.013, 8.027, -1.419], [4.013, 0.0, -1.419], [4.013, 4.013, -1.419], [0.0, 10.033, 0.0], [0.0, 2.007, 0.0], [0.0, 6.02, 0.0], [4.013, 10.033, 0.0], [4.013, 2.007, 0.0], [4.013, 6.02, 0.0], [2.007, 6.02, 1.419], [2.007, 10.033, 1.419], [2.007, 2.007, 1.419], [6.02, 6.02, 1.419], [6.02, 10.033, 1.419], [6.02, 2.007, 1.419], [2.007, 8.027, 2.838], [2.007, 12.04, 2.838], [2.007, 4.013, 2.838], [6.02, 8.027, 2.838], [6.02, 12.04, 2.838], [6.02, 4.013, 2.838], [4.013, 4.013, 4.257], [4.013, 8.027, 4.257], [4.013, 0.0, 4.257], [8.027, 4.013, 4.257], [8.027, 8.027, 4.257], [8.027, 0.0, 4.257], [4.006, 6.022, 5.686], [4.011, 10.034, 5.666], [4.009, 2.0, 5.709], [8.03, 6.022, 5.686], [8.025, 10.034, 5.666], [8.027, 2.0, 5.709], [2.004, 10.041, 7.081], [2.004, 6.021, 7.132], [6.018, 6.025, 7.101], [6.017, 10.048, 7.078], [6.017, 1.956, 7.155], [2.004, 1.998, 7.168], [2.003, 8.044, 8.537], [6.017, 4.013, 8.509], [2.003, 4.036, 8.603], [6.017, 8.047, 8.51], [2.002, 12.001, 8.567], [6.015, 11.974, 8.605], [4.056, 3.992, 9.97], [7.976, 3.992, 9.97], [4.022, 8.31, 9.976], [-0.016, 8.31, 9.977], [0.014, 11.753, 10.032], [3.988, 11.753, 10.031], [4.044, 6.186, 11.378], [7.98, 6.187, 11.378], [4.008, 1.832, 11.313], [-0.005, 1.833, 11.314], [6.011, 7.828, 11.928], [3.776, 9.992, 11.726], [0.226, 9.993, 11.726], [1.999, 7.601, 12.042], [7.678, 4.028, 12.564], [4.351, 4.028, 12.563], [2.002, 2.294, 12.737], [6.015, 1.728, 12.81], [6.014, 10.993, 13.109], [2.002, 11.589, 13.161], [2.001, 5.243, 13.608], [6.015, 5.879, 13.91], [0.121, 8.493, 14.103], [3.879, 8.49, 14.102], [7.987, 2.179, 14.77], [4.046, 2.182, 14.773], [4.001, 4.838, 16.614], [4.011, 10.976, 16.42], [8.031, 4.839, 16.613], [8.018, 10.974, 16.423], [2.004, 1.914, 17.564], [2.002, 7.954, 17.368], [6.014, 1.94, 17.582], [6.014, 7.919, 17.423], [2.005, 5.27, 18.535], [2.002, 11.248, 18.429], [6.016, 5.224, 18.556], [6.014, 11.267, 18.412], [3.993, 3.24, 19.013], [4.02, 9.294, 18.784], [8.039, 3.24, 19.006], [8.009, 9.294, 18.783], [4.024, 6.652, 19.893], [4.005, 0.452, 19.967], [8.012, 6.652, 19.89], [8.024, 0.451, 19.965], [1.998, 3.694, 20.958], [2.001, 9.543, 20.732], [6.021, 3.6, 20.957], [6.017, 9.679, 20.81]]}}, {"contact_face": "(20-1)", "contact_strains_percent": [2.6, -3.5], "area_angstrom2": 96.6, "formula": "Bi39Ge96Pd22", "electron_barrier_eV": 0.71, "hole_barrier_eV": -0.05, "interface_energy_J_per_m2": 0.67, "rough_electron_barriers_at_the_semiconductors_upper_and_lower_faces_from_the_field_in_its_middle_eV": [0.64, 0.77], "k_mesh": [4, 2, 1], "largest_force_eV_per_angstrom": 0.067, "relaxation_settled": true, "thickest_mixed_layer_angstrom": 0.0, "contact_atoms": 61, "contact_atoms_over_3.6_angstrom_from_the_semiconductors": 43, "structure_from_the_learned_potential": {"lattice_angstrom": [[-8.027, 0.0, 0.0], [-4.013, -12.04, 0.0], [1.092, -3.865, 39.412]], "species": ["Bi", "Bi", "Bi", "Bi", "Bi", "Bi", "Pd", "Pd", "Pd", "Bi", "Bi", "Bi", "Pd", "Ge", "Ge", "Ge", "Ge", "Ge", "Ge", "Ge", "Ge", "Ge", "Ge", "Ge", "Ge", "Ge", "Ge", "Ge", "Ge", "Ge", "Ge", "Ge", "Ge", "Ge", "Ge", "Ge", "Ge", "Ge", "Ge", "Ge", "Ge", "Ge", "Ge", "Ge", "Ge", "Ge", "Ge", "Ge", "Ge", "Ge", "Ge", "Ge", "Ge", "Ge", "Ge", "Ge", "Ge", "Ge", "Ge", "Ge", "Ge", "Ge", "Ge", "Ge", "Ge", "Ge", "Ge", "Ge", "Ge", "Ge", "Ge", "Ge", "Ge", "Ge", "Ge", "Ge", "Ge", "Ge", "Ge", "Ge", "Ge", "Ge", "Ge", "Ge", "Ge", "Ge", "Ge", "Ge", "Ge", "Ge", "Ge", "Ge", "Ge", "Ge", "Ge", "Ge", "Ge", "Ge", "Ge", "Ge", "Ge", "Ge", "Ge", "Ge", "Ge", "Ge", "Ge", "Ge", "Ge", "Pd", "Pd", "Bi", "Bi", "Bi", "Pd", "Bi", "Bi", "Pd", "Pd", "Bi", "Bi", "Bi", "Bi", "Bi", "Pd", "Bi", "Bi", "Bi", "Bi", "Bi", "Pd", "Pd", "Pd", "Pd", "Pd", "Pd", "Bi", "Bi", "Bi", "Bi", "Bi", "Bi", "Bi", "Bi", "Bi", "Bi", "Bi", "Bi", "Pd", "Pd", "Pd", "Pd", "Pd", "Pd", "Bi", "Bi", "Bi"], "cartesian_positions_angstrom": [[-3.831, -5.539, -15.365], [-7.745, -7.045, -15.076], [-9.81, -9.926, -15.029], [-4.807, -1.792, -14.947], [-6.57, -11.069, -14.93], [-1.606, -3.122, -14.688], [-9.732, -5.699, -13.469], [-4.041, -3.803, -13.113], [-8.706, -11.73, -13.071], [-7.613, -0.048, -13.058], [-3.787, -7.98, -13.068], [-7.109, -4.181, -12.95], [-8.886, -8.396, -12.846], [-4.095, -1.757, -11.656], [-3.935, -5.679, -11.485], [-8.149, -6.479, -11.456], [-8.064, -10.12, -11.346], [-7.918, -2.103, -11.286], [-3.93, -10.043, -11.247], [-2.076, -1.974, -10.119], [-6.025, -6.058, -10.106], [-6.024, -10.044, -9.965], [-2.015, -5.975, -9.949], [-5.899, -1.967, -9.935], [-9.976, -10.02, -9.814], [-6.016, -4.043, -8.608], [-2.009, -3.939, -8.588], [-1.988, -0.028, -8.567], [-6.006, -8.011, -8.564], [-10.051, -7.967, -8.482], [-5.997, -0.012, -8.455], [-8.021, -3.986, -7.153], [-4.018, -4.031, -7.146], [-8.012, -7.995, -7.109], [-0.005, -0.014, -7.094], [-4.032, -8.024, -7.085], [-3.973, -0.007, -7.086], [-8.024, -5.986, -5.693], [-8.026, -2.014, -5.678], [-4.014, -6.012, -5.68], [-4.012, -2.029, -5.689], [-8.018, -10.019, -5.687], [-4.019, -10.041, -5.677], [-6.02, -10.033, -4.257], [-6.02, -6.02, -4.257], [-10.033, -10.033, -4.257], [-2.007, -6.02, -4.257], [-2.007, -2.007, -4.257], [-6.02, -2.007, -4.257], [-6.02, -8.027, -2.838], [-6.02, -4.013, -2.838], [-10.033, -8.027, -2.838], [-2.007, -4.013, -2.838], [-2.007, 0.0, -2.838], [-6.02, 0.0, -2.838], [-4.013, -12.04, -1.419], [-4.013, -8.027, -1.419], [-8.027, -12.04, -1.419], [-8.027, -8.027, -1.419], [-8.027, -4.013, -1.419], [-4.013, -4.013, -1.419], [-4.013, -10.033, 0.0], [-4.013, -6.02, 0.0], [-8.027, -10.033, 0.0], [-8.027, -6.02, 0.0], [-8.027, -2.007, 0.0], [-4.013, -2.007, 0.0], [-6.02, -2.007, 1.419], [-10.033, -10.033, 1.419], [-2.007, -2.007, 1.419], [-6.02, -10.033, 1.419], [-6.02, -6.02, 1.419], [-2.007, -6.02, 1.419], [-6.02, 0.0, 2.838], [-10.033, -8.027, 2.838], [-2.007, 0.0, 2.838], [-6.02, -8.027, 2.838], [-6.02, -4.013, 2.838], [-2.007, -4.013, 2.838], [-4.013, -4.013, 4.257], [-8.027, -12.04, 4.257], [-8.027, -4.013, 4.257], [-4.013, -12.04, 4.257], [-4.013, -8.027, 4.257], [-8.027, -8.027, 4.257], [-4.032, -2.012, 5.697], [-8.049, -10.035, 5.693], [-8.028, -2.002, 5.702], [-4.067, -10.037, 5.627], [-4.024, -6.026, 5.699], [-7.962, -6.013, 5.692], [-10.131, -10.04, 7.032], [-9.996, -6.024, 7.044], [-2.024, -1.97, 7.127], [-6.01, -10.024, 7.109], [-6.03, -2.037, 7.165], [-5.99, -6.015, 7.23], [-1.958, -4.044, 8.485], [-9.98, -8.039, 8.45], [-6.15, 0.032, 8.495], [-6.107, -12.009, 8.597], [-5.94, -8.082, 8.633], [-5.965, -3.989, 8.717], [-8.257, -11.31, 9.878], [-8.047, -8.561, 9.896], [-3.84, -7.832, 10.004], [-3.859, -3.474, 10.05], [-8.088, -4.229, 10.066], [-0.096, -0.069, 10.021], [-2.394, -5.582, 10.58], [-2.902, -1.096, 10.887], [-3.613, -9.964, 11.739], [-8.059, -6.58, 11.831], [-4.73, -5.771, 11.972], [-8.833, -9.974, 11.945], [-8.496, -2.193, 11.855], [-5.258, -0.92, 12.309], [-3.5, -3.294, 12.526], [-10.566, -7.395, 12.79], [-6.487, -10.947, 13.158], [-2.488, -5.151, 14.457], [-9.032, -8.742, 14.652], [-4.555, -8.123, 14.796], [-5.931, -4.11, 14.862], [-8.877, -11.48, 14.715], [-7.538, -0.195, 14.92], [-3.253, -1.732, 14.833], [-7.178, -6.676, 16.555], [-8.444, -2.782, 16.592], [-5.853, -10.681, 16.642], [-4.343, -5.819, 16.451], [-5.564, -1.824, 16.448], [-10.997, -9.841, 16.367], [-5.191, -8.243, 17.86], [-6.404, -4.27, 17.901], [-7.81, -0.287, 17.833], [-10.445, -7.416, 17.752], [-3.682, -3.446, 17.883], [-9.055, -11.406, 17.675], [-5.26, -6.101, 19.687], [-6.524, -2.035, 19.651], [-3.868, -10.086, 19.578], [-7.388, -8.881, 19.611], [-8.668, -4.843, 19.54], [-1.998, -0.845, 19.624], [-10.258, -7.494, 21.394], [-3.504, -3.565, 21.368], [-8.807, -11.528, 21.454], [-7.548, -6.641, 21.327], [-8.714, -2.69, 21.337], [-6.034, -10.624, 21.354], [-8.278, -9.101, 22.82], [-9.582, -5.087, 22.738], [-2.746, -1.121, 22.55], [-5.593, -8.116, 22.65], [-6.792, -4.29, 22.66], [0.005, -0.26, 22.639]]}, "structure_relaxed_in_r2scan": {"lattice_angstrom": [[-8.027, 0.0, 0.0], [-4.013, -12.04, 0.0], [1.05, -3.863, 39.35]], "species": ["Bi", "Bi", "Bi", "Bi", "Bi", "Bi", "Pd", "Pd", "Pd", "Bi", "Bi", "Bi", "Pd", "Ge", "Ge", "Ge", "Ge", "Ge", "Ge", "Ge", "Ge", "Ge", "Ge", "Ge", "Ge", "Ge", "Ge", "Ge", "Ge", "Ge", "Ge", "Ge", "Ge", "Ge", "Ge", "Ge", "Ge", "Ge", "Ge", "Ge", "Ge", "Ge", "Ge", "Ge", "Ge", "Ge", "Ge", "Ge", "Ge", "Ge", "Ge", "Ge", "Ge", "Ge", "Ge", "Ge", "Ge", "Ge", "Ge", "Ge", "Ge", "Ge", "Ge", "Ge", "Ge", "Ge", "Ge", "Ge", "Ge", "Ge", "Ge", "Ge", "Ge", "Ge", "Ge", "Ge", "Ge", "Ge", "Ge", "Ge", "Ge", "Ge", "Ge", "Ge", "Ge", "Ge", "Ge", "Ge", "Ge", "Ge", "Ge", "Ge", "Ge", "Ge", "Ge", "Ge", "Ge", "Ge", "Ge", "Ge", "Ge", "Ge", "Ge", "Ge", "Ge", "Ge", "Ge", "Ge", "Ge", "Pd", "Pd", "Bi", "Bi", "Bi", "Pd", "Bi", "Bi", "Pd", "Pd", "Bi", "Bi", "Bi", "Bi", "Bi", "Pd", "Bi", "Bi", "Bi", "Bi", "Bi", "Pd", "Pd", "Pd", "Pd", "Pd", "Pd", "Bi", "Bi", "Bi", "Bi", "Bi", "Bi", "Bi", "Bi", "Bi", "Bi", "Bi", "Bi", "Pd", "Pd", "Pd", "Pd", "Pd", "Pd", "Bi", "Bi", "Bi"], "cartesian_positions_angstrom": [[-3.814, -5.504, -15.398], [-7.765, -7.072, -15.04], [-9.825, -9.944, -14.968], [-4.738, -1.746, -14.934], [-6.589, -11.147, -14.888], [-1.542, -3.167, -14.711], [-9.782, -5.715, -13.447], [-3.996, -3.783, -13.116], [-8.702, -11.706, -13.052], [-7.66, -0.051, -13.072], [-3.792, -7.966, -13.114], [-7.101, -4.193, -12.95], [-8.896, -8.421, -12.826], [-4.092, -1.729, -11.644], [-3.938, -5.656, -11.481], [-8.17, -6.491, -11.449], [-8.053, -10.106, -11.304], [-7.95, -2.12, -11.284], [-3.944, -10.04, -11.258], [-2.1, -1.987, -10.108], [-6.033, -6.062, -10.105], [-6.016, -10.037, -9.947], [-2.033, -5.979, -9.932], [-5.911, -1.972, -9.949], [-9.991, -10.019, -9.815], [-6.025, -4.045, -8.611], [-2.018, -3.948, -8.571], [-1.989, -0.033, -8.569], [-6.006, -8.005, -8.556], [-10.062, -7.973, -8.478], [-6.009, -0.017, -8.466], [-8.023, -3.986, -7.148], [-4.028, -4.028, -7.142], [-8.016, -7.998, -7.116], [-0.011, -0.019, -7.094], [-4.036, -8.023, -7.08], [-3.979, -0.008, -7.098], [-8.026, -5.994, -5.697], [-8.025, -2.015, -5.678], [-4.015, -6.01, -5.68], [-4.015, -2.024, -5.69], [-8.018, -10.023, -5.693], [-4.019, -10.042, -5.681], [-6.02, -10.033, -4.257], [-6.02, -6.02, -4.257], [-10.033, -10.033, -4.257], [-2.007, -6.02, -4.257], [-2.007, -2.007, -4.257], [-6.02, -2.007, -4.257], [-6.02, -8.027, -2.838], [-6.02, -4.013, -2.838], [-10.033, -8.027, -2.838], [-2.007, -4.013, -2.838], [-2.007, 0.0, -2.838], [-6.02, 0.0, -2.838], [-4.013, -12.04, -1.419], [-4.013, -8.027, -1.419], [-8.027, -12.04, -1.419], [-8.027, -8.027, -1.419], [-8.027, -4.013, -1.419], [-4.013, -4.013, -1.419], [-4.013, -10.033, 0.0], [-4.013, -6.02, 0.0], [-8.027, -10.033, 0.0], [-8.027, -6.02, 0.0], [-8.027, -2.007, 0.0], [-4.013, -2.007, 0.0], [-6.02, -2.007, 1.419], [-10.033, -10.033, 1.419], [-2.007, -2.007, 1.419], [-6.02, -10.033, 1.419], [-6.02, -6.02, 1.419], [-2.007, -6.02, 1.419], [-6.02, 0.0, 2.838], [-10.033, -8.027, 2.838], [-2.007, 0.0, 2.838], [-6.02, -8.027, 2.838], [-6.02, -4.013, 2.838], [-2.007, -4.013, 2.838], [-4.013, -4.013, 4.257], [-8.027, -12.04, 4.257], [-8.027, -4.013, 4.257], [-4.013, -12.04, 4.257], [-4.013, -8.027, 4.257], [-8.027, -8.027, 4.257], [-4.031, -2.014, 5.693], [-8.04, -10.032, 5.692], [-8.028, -1.994, 5.703], [-4.058, -10.038, 5.621], [-4.021, -6.029, 5.696], [-7.962, -6.009, 5.687], [-10.12, -10.028, 7.029], [-9.994, -6.015, 7.046], [-2.028, -1.963, 7.125], [-6.0, -10.029, 7.097], [-6.022, -2.037, 7.155], [-5.99, -6.007, 7.212], [-1.982, -4.024, 8.484], [-9.968, -8.034, 8.452], [-6.082, 0.037, 8.476], [-6.082, -12.001, 8.605], [-5.953, -8.072, 8.595], [-5.959, -3.993, 8.704], [-8.192, -11.309, 9.889], [-8.032, -8.573, 9.894], [-3.863, -7.827, 9.966], [-3.886, -3.479, 10.073], [-8.093, -4.188, 10.033], [-0.021, -0.041, 9.956], [-2.394, -5.588, 10.601], [-2.986, -1.158, 10.974], [-3.64, -9.969, 11.72], [-8.056, -6.565, 11.796], [-4.716, -5.839, 11.968], [-8.852, -9.942, 11.945], [-8.48, -2.131, 11.805], [-5.306, -0.877, 12.37], [-3.542, -3.368, 12.579], [-10.505, -7.48, 12.815], [-6.491, -10.986, 13.078], [-2.515, -5.225, 14.478], [-9.001, -8.808, 14.678], [-4.488, -8.109, 14.831], [-5.861, -4.075, 14.862], [-8.895, -11.527, 14.805], [-7.586, -0.117, 14.912], [-3.293, -1.778, 14.856], [-7.143, -6.705, 16.534], [-8.43, -2.788, 16.533], [-5.896, -10.679, 16.566], [-4.318, -5.795, 16.513], [-5.621, -1.8, 16.536], [-10.951, -9.819, 16.47], [-5.112, -8.258, 17.786], [-6.368, -4.291, 17.848], [-7.791, -0.269, 17.761], [-10.359, -7.386, 17.811], [-3.661, -3.412, 17.943], [-9.016, -11.397, 17.805], [-5.297, -6.144, 19.672], [-6.572, -2.07, 19.603], [-3.947, -10.127, 19.582], [-7.307, -8.862, 19.569], [-8.584, -4.809, 19.554], [-1.91, -0.827, 19.656], [-10.288, -7.502, 21.266], [-3.555, -3.565, 21.276], [-8.893, -11.548, 21.404], [-7.571, -6.671, 21.368], [-8.698, -2.677, 21.407], [-6.097, -10.613, 21.412], [-8.303, -9.123, 22.699], [-9.59, -5.092, 22.622], [-2.821, -1.136, 22.495], [-5.61, -8.112, 22.721], [-6.755, -4.297, 22.65], [-0.049, -0.228, 22.708]]}}, {"contact_face": "(001)", "contact_strains_percent": [-1.4, -1.7], "area_angstrom2": 80.5, "formula": "Bi36Ge79Pd20", "electron_barrier_eV": 0.66, "hole_barrier_eV": -0.01, "interface_energy_J_per_m2": 0.79, "k_mesh": [4, 4, 1], "largest_force_eV_per_angstrom": 0.077, "relaxation_settled": true, "thickest_mixed_layer_angstrom": 3.9, "contact_atoms": 56, "contact_atoms_over_3.6_angstrom_from_the_semiconductors": 32, "structure_from_the_learned_potential": {"lattice_angstrom": [[4.013, 8.027, 0.0], [-8.027, 4.013, 0.0], [2.74, -2.033, 40.21]], "species": ["Bi", "Bi", "Bi", "Ge", "Pd", "Pd", "Pd", "Pd", "Bi", "Pd", "Bi", "Bi", "Bi", "Bi", "Pd", "Ge", "Bi", "Pd", "Ge", "Ge", "Ge", "Ge", "Ge", "Ge", "Ge", "Ge", "Ge", "Ge", "Ge", "Ge", "Ge", "Ge", "Ge", "Ge", "Ge", "Ge", "Ge", "Ge", "Ge", "Ge", "Ge", "Ge", "Ge", "Ge", "Ge", "Ge", "Ge", "Ge", "Ge", "Ge", "Ge", "Ge", "Ge", "Ge", "Ge", "Ge", "Ge", "Ge", "Ge", "Ge", "Ge", "Ge", "Ge", "Ge", "Ge", "Ge", "Ge", "Ge", "Ge", "Ge", "Ge", "Ge", "Ge", "Ge", "Ge", "Ge", "Ge", "Ge", "Ge", "Ge", "Ge", "Ge", "Ge", "Ge", "Ge", "Ge", "Ge", "Ge", "Ge", "Ge", "Ge", "Ge", "Ge", "Ge", "Ge", "Pd", "Bi", "Bi", "Pd", "Bi", "Bi", "Bi", "Pd", "Bi", "Pd", "Pd", "Pd", "Pd", "Bi", "Bi", "Bi", "Bi", "Bi", "Bi", "Bi", "Bi", "Bi", "Bi", "Bi", "Bi", "Pd", "Pd", "Pd", "Pd", "Pd", "Pd", "Bi", "Bi", "Bi", "Bi", "Bi", "Bi", "Bi", "Bi", "Bi"], "cartesian_positions_angstrom": [[-3.623, 6.688, -18.107], [0.669, 9.097, -16.326], [0.805, 2.675, -16.267], [-3.558, 8.304, -15.612], [-1.847, 3.529, -16.051], [-1.886, 10.007, -15.356], [2.123, 5.098, -15.969], [-4.938, 6.572, -14.549], [-2.273, 5.444, -13.936], [-3.605, 2.901, -13.733], [-6.153, 4.223, -13.482], [-0.993, 1.862, -13.714], [1.531, 6.887, -13.91], [-1.004, 8.537, -13.18], [0.843, 4.173, -13.374], [-4.968, 7.543, -12.347], [-4.024, 10.089, -11.667], [-4.106, 5.286, -11.699], [-3.948, 2.72, -11.289], [0.034, 5.33, -11.278], [0.038, 2.783, -11.187], [-2.183, 5.861, -10.188], [-5.897, 6.017, -10.072], [-1.901, 10.064, -9.921], [-2.005, 2.118, -9.912], [1.955, 5.984, -9.858], [-1.97, 7.921, -8.684], [1.978, 8.065, -8.563], [-6.069, 4.054, -8.523], [-5.92, 7.966, -8.498], [-2.021, 4.076, -8.459], [-0.026, 8.012, -7.146], [-3.912, 8.017, -7.122], [3.973, 8.046, -7.106], [0.041, 4.011, -7.108], [-4.051, 4.037, -7.083], [-0.016, 10.028, -5.697], [-4.007, 6.033, -5.668], [-4.004, 10.033, -5.696], [-0.005, 2.017, -5.674], [0.011, 6.018, -5.688], [2.007, 6.02, -4.257], [-2.007, 2.007, -4.257], [-2.007, 6.02, -4.257], [-2.007, 10.033, -4.257], [-6.02, 6.02, -4.257], [2.007, 8.027, -2.838], [-2.007, 4.013, -2.838], [-2.007, 8.027, -2.838], [-6.02, 4.013, -2.838], [-6.02, 8.027, -2.838], [-4.013, 8.027, -1.419], [0.0, 0.0, -1.419], [0.0, 4.013, -1.419], [0.0, 8.027, -1.419], [-4.013, 4.013, -1.419], [-4.013, 10.033, 0.0], [0.0, 2.007, 0.0], [0.0, 6.02, 0.0], [0.0, 10.033, 0.0], [-4.013, 6.02, 0.0], [-2.007, 6.02, 1.419], [-2.007, 10.033, 1.419], [-6.02, 6.02, 1.419], [2.007, 6.02, 1.419], [-2.007, 2.007, 1.419], [-2.007, 8.027, 2.838], [-6.02, 4.013, 2.838], [-6.02, 8.027, 2.838], [2.007, 8.027, 2.838], [-2.007, 4.013, 2.838], [0.0, 4.013, 4.257], [0.0, 8.027, 4.257], [-4.013, 4.013, 4.257], [-4.013, 8.027, 4.257], [0.0, 0.0, 4.257], [-0.066, 6.02, 5.684], [0.047, 10.032, 5.674], [-4.037, 6.014, 5.716], [-4.084, 10.035, 5.658], [0.096, 2.008, 5.697], [-2.035, 10.052, 6.988], [1.92, 6.029, 7.1], [-1.907, 1.983, 7.081], [-2.054, 6.011, 7.165], [-5.975, 5.983, 7.255], [-2.051, 8.108, 8.468], [-1.974, 3.958, 8.563], [-5.979, 8.092, 8.619], [2.15, 8.014, 8.557], [-6.124, 3.871, 8.623], [-0.0, 8.69, 9.666], [-3.97, 3.194, 9.842], [-3.938, 8.832, 9.926], [0.015, 3.932, 10.036], [-4.058, 11.358, 10.044], [-0.947, 1.98, 11.962], [-4.938, 7.215, 12.283], [-3.505, 3.179, 12.331], [-0.778, 8.654, 12.402], [-6.15, 4.072, 11.98], [1.971, 6.742, 11.923], [-3.427, 9.601, 12.299], [-2.011, 5.496, 11.942], [0.522, 4.386, 12.412], [-1.577, 3.878, 14.387], [-1.571, 10.66, 14.48], [-5.562, 9.142, 14.304], [-7.106, 6.952, 15.327], [-3.024, 8.364, 15.33], [0.975, 9.722, 15.406], [-4.233, 11.657, 14.555], [-0.16, 6.276, 14.701], [-4.119, 5.046, 14.725], [-1.67, 10.84, 17.379], [-1.617, 4.113, 17.395], [-5.627, 9.496, 17.078], [-0.71, 7.555, 18.06], [3.472, 8.794, 18.151], [-4.506, 6.104, 18.13], [-7.069, 7.257, 18.194], [-3.245, 8.655, 18.254], [0.822, 9.88, 18.288], [-1.229, 9.24, 20.42], [-1.18, 2.792, 20.054], [-5.124, 7.775, 20.35], [0.908, 5.61, 19.974], [-3.798, 10.395, 20.472], [-3.943, 3.748, 20.386], [-6.853, 5.671, 21.101], [-2.701, 7.083, 21.402], [1.378, 8.65, 21.039], [-1.354, 9.192, 23.435], [-1.774, 2.199, 23.922], [-5.727, 7.863, 23.205]]}, "structure_relaxed_in_r2scan": {"lattice_angstrom": [[4.013, 8.027, 0.0], [-8.027, 4.013, 0.0], [2.737, -1.979, 40.161]], "species": ["Bi", "Bi", "Bi", "Ge", "Pd", "Pd", "Pd", "Pd", "Bi", "Pd", "Bi", "Bi", "Bi", "Bi", "Pd", "Ge", "Bi", "Pd", "Ge", "Ge", "Ge", "Ge", "Ge", "Ge", "Ge", "Ge", "Ge", "Ge", "Ge", "Ge", "Ge", "Ge", "Ge", "Ge", "Ge", "Ge", "Ge", "Ge", "Ge", "Ge", "Ge", "Ge", "Ge", "Ge", "Ge", "Ge", "Ge", "Ge", "Ge", "Ge", "Ge", "Ge", "Ge", "Ge", "Ge", "Ge", "Ge", "Ge", "Ge", "Ge", "Ge", "Ge", "Ge", "Ge", "Ge", "Ge", "Ge", "Ge", "Ge", "Ge", "Ge", "Ge", "Ge", "Ge", "Ge", "Ge", "Ge", "Ge", "Ge", "Ge", "Ge", "Ge", "Ge", "Ge", "Ge", "Ge", "Ge", "Ge", "Ge", "Ge", "Ge", "Ge", "Ge", "Ge", "Ge", "Pd", "Bi", "Bi", "Pd", "Bi", "Bi", "Bi", "Pd", "Bi", "Pd", "Pd", "Pd", "Pd", "Bi", "Bi", "Bi", "Bi", "Bi", "Bi", "Bi", "Bi", "Bi", "Bi", "Bi", "Bi", "Pd", "Pd", "Pd", "Pd", "Pd", "Pd", "Bi", "Bi", "Bi", "Bi", "Bi", "Bi", "Bi", "Bi", "Bi"], "cartesian_positions_angstrom": [[-3.696, 6.7, -18.079], [0.674, 9.079, -16.337], [0.853, 2.592, -16.205], [-3.486, 8.272, -15.56], [-1.724, 3.52, -15.878], [-1.866, 10.044, -15.407], [2.162, 5.032, -15.939], [-4.936, 6.584, -14.496], [-2.288, 5.487, -13.876], [-3.57, 2.866, -13.753], [-6.141, 4.19, -13.494], [-0.99, 1.79, -13.647], [1.54, 6.834, -13.921], [-0.983, 8.54, -13.211], [0.784, 4.167, -13.346], [-5.007, 7.594, -12.304], [-4.054, 10.119, -11.632], [-4.118, 5.328, -11.695], [-3.937, 2.784, -11.295], [-0.013, 5.333, -11.251], [0.02, 2.782, -11.159], [-2.219, 5.883, -10.152], [-5.908, 6.008, -10.053], [-1.886, 10.059, -9.934], [-2.013, 2.116, -9.91], [1.911, 5.987, -9.846], [-1.979, 7.934, -8.668], [1.973, 8.066, -8.551], [-6.062, 4.044, -8.517], [-5.949, 7.962, -8.491], [-2.036, 4.075, -8.448], [-0.032, 8.02, -7.136], [-3.934, 8.026, -7.119], [3.976, 8.039, -7.105], [0.025, 4.014, -7.1], [-4.055, 4.039, -7.074], [-0.018, 10.03, -5.691], [-4.008, 6.038, -5.666], [-4.007, 10.033, -5.69], [-0.007, 2.012, -5.676], [0.012, 6.024, -5.685], [2.007, 6.02, -4.257], [-2.007, 2.007, -4.257], [-2.007, 6.02, -4.257], [-2.007, 10.033, -4.257], [-6.02, 6.02, -4.257], [2.007, 8.027, -2.838], [-2.007, 4.013, -2.838], [-2.007, 8.027, -2.838], [-6.02, 4.013, -2.838], [-6.02, 8.027, -2.838], [-4.013, 8.027, -1.419], [0.0, 0.0, -1.419], [0.0, 4.013, -1.419], [0.0, 8.027, -1.419], [-4.013, 4.013, -1.419], [-4.013, 10.033, 0.0], [0.0, 2.007, 0.0], [0.0, 6.02, 0.0], [0.0, 10.033, 0.0], [-4.013, 6.02, 0.0], [-2.007, 6.02, 1.419], [-2.007, 10.033, 1.419], [-6.02, 6.02, 1.419], [2.007, 6.02, 1.419], [-2.007, 2.007, 1.419], [-2.007, 8.027, 2.838], [-6.02, 4.013, 2.838], [-6.02, 8.027, 2.838], [2.007, 8.027, 2.838], [-2.007, 4.013, 2.838], [0.0, 4.013, 4.257], [0.0, 8.027, 4.257], [-4.013, 4.013, 4.257], [-4.013, 8.027, 4.257], [0.0, 0.0, 4.257], [-0.059, 6.018, 5.676], [0.044, 10.029, 5.68], [-4.032, 6.011, 5.703], [-4.079, 10.033, 5.661], [0.087, 2.009, 5.697], [-2.033, 10.044, 6.995], [1.922, 6.018, 7.09], [-1.911, 1.969, 7.089], [-2.049, 6.0, 7.149], [-5.97, 5.975, 7.232], [-2.044, 8.084, 8.471], [-1.974, 3.962, 8.561], [-5.966, 8.073, 8.604], [2.157, 7.986, 8.55], [-6.093, 3.877, 8.602], [0.007, 8.683, 9.644], [-3.958, 3.183, 9.83], [-3.939, 8.822, 9.917], [0.026, 3.854, 10.01], [-4.024, 11.341, 10.033], [-0.958, 2.053, 12.075], [-4.964, 7.208, 12.271], [-3.53, 3.21, 12.337], [-0.753, 8.654, 12.375], [-6.147, 4.081, 11.928], [2.003, 6.764, 11.905], [-3.404, 9.567, 12.306], [-2.044, 5.516, 11.866], [0.497, 4.463, 12.364], [-1.584, 3.961, 14.352], [-1.577, 10.694, 14.432], [-5.593, 9.156, 14.273], [-7.149, 6.977, 15.341], [-3.051, 8.391, 15.329], [0.981, 9.79, 15.432], [-4.233, 11.674, 14.592], [-0.151, 6.347, 14.656], [-4.122, 5.108, 14.686], [-1.651, 10.84, 17.344], [-1.64, 4.078, 17.413], [-5.615, 9.491, 17.047], [-0.719, 7.488, 17.969], [3.495, 8.725, 18.178], [-4.483, 6.085, 18.142], [-7.084, 7.203, 18.196], [-3.224, 8.652, 18.267], [0.827, 9.813, 18.293], [-1.224, 9.276, 20.308], [-1.23, 2.732, 20.08], [-5.14, 7.823, 20.314], [0.824, 5.564, 19.902], [-3.807, 10.446, 20.442], [-3.936, 3.776, 20.359], [-6.863, 5.714, 21.127], [-2.729, 7.163, 21.365], [1.346, 8.566, 21.087], [-1.35, 9.232, 23.35], [-1.656, 2.283, 23.93], [-5.65, 7.935, 23.205]]}}], "notes_on_the_results": {"notes": ["at hole barriers under 0.02 eV the Fermi level is inside r²SCAN's own valence band, whose holes may hold the barrier up", "in 1 of its 4 cells the two crystals have mixed, so the interface isn't abrupt: the barrier there is that of the mixed layer found, and not of the contact's own crystal and face, and the interface energy includes the heat of that reaction, as far as this thin cell and short search let it go", "the search could add or remove atoms at the chemical potentials given, as if from a reservoir, and the interface energy includes what that gained; had the two crystals been their only source, with pure elements left over, the same cells would give 0.80 J/m², or less if those elements reacted in turn"]}, "run_times": ["structure search with the learned potential PET-MAD, 4 runs (135 to 159 atoms): 507 to 834 s each on 16 vCPUs (AMD EPYC).", "r²SCAN relaxation in our DFT code, 4 runs (135 to 159 atoms): 210 to 482 s each on 16 vCPUs (AMD EPYC, Intel Xeon).", "r²SCAN single point in our DFT code (159 atoms): 672 s on 60 vCPUs (Intel Xeon).", "r²SCAN single point in our DFT code, 3 runs (135 to 157 atoms): 102 to 185 s each on 60 vCPUs (AMD EPYC)."]}